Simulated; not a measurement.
{"formula": "CaMnIn4S8", "space_group": "R3m", "property": "electronic permittivity and Born charges", "method": {"name": "HSE06 perturbation theory, with the ions held, on the structure from r²SCAN, in its magnetic order and averaged over that order's domains", "program": "dft", "known_error": "In our tests of HSE06 on 15 magnetic insulators, beside four in which it gave no value or didn't finish, the electronic permittivity was typically 6% from the measured one, and no crystal's mean error was much over 10%, except in two compounds of Eu, whose values were 20 and 51% too high."}, "notes": ["HSE06, or a U, can also open a gap in a crystal that is really a metal, and an insulator's response then doesn't apply to it.", "The indices and the reflectance, at normal incidence, hold well below the gap and above the vibrations, and the polarisability is by Clausius and Mossotti's relation. A single permittivity is a mean over directions, and the single index and the reflectance follow from the mean electronic permittivity. The principal indices are listed lowest first, and the birefringence is their spread.", "Tensors have x along a and y in the plane of a and b, and a Born tensor is that of the atom at its site's listed position, with a row for each direction of the field. An element's sites are numbered in the structure's order.", "The structure's stability wasn't tested in HSE06.", "The remaining notes are on the crystal's structure and ground state.", "r²SCAN can give a metal moments that are too large, or that the real one lacks, and can choose the wrong order."], "caution": "Some of these results are doubtful; see the notes after them.", "values": {"electronic_permittivity": 6.03, "refractive_index": 2.46, "principal_refractive_indices": [2.423, 2.472, 2.472], "birefringence": 0.049, "reflectance_below_the_gap": 0.177, "electronic_polarisability_Å3_per_formula_unit": 49.4, "electronic_permittivity_tensor": [[6.11, 0, 0], [0, 6.11, 0], [0, 0, 5.87]], "born_charges_e": [{"site": "Ca", "mean": 2.38, "tensor": [[2.36, 0, 0], [0, 2.36, 0], [0, 0, 2.43]]}, {"site": "Mn", "mean": 2.36, "tensor": [[2.08, 0, 0], [0, 2.08, 0], [0, 0, 2.93]]}, {"site": "In1", "mean": 3.43, "tensor": [[3.38, 0, 0], [0, 3.38, 0], [0, 0, 3.52]]}, {"site": "In2", "mean": 3.51, "tensor": [[3.97, -0.39, -0.31], [-0.39, 3.51, 0.18], [-0.25, 0.14, 3.06]]}, {"site": "S1", "mean": -2.22, "tensor": [[-2.15, 0, 0], [0, -2.15, 0], [0, 0, -2.35]]}, {"site": "S2", "mean": -2.66, "tensor": [[-2.19, 0, 0], [0, -2.19, 0], [0, 0, -3.6]]}, {"site": "S3", "mean": -2.48, "tensor": [[-2.94, 0.43, 0.52], [0.43, -2.44, -0.3], [0.54, -0.31, -2.06]]}, {"site": "S4", "mean": -2.13, "tensor": [[-2.24, 0.06, 0.12], [0.06, -2.18, -0.07], [0.14, -0.08, -1.97]]}]}, "structure": {"cell": {"a": 7.788, "c": 18.86}, "sites": [["Ca", "3a", 0, 0, 0], ["Mn", "3a", 0, 0, 0.376], ["In", "3a", 0, 0, 0.7606], ["In", "9b", 0.162, 0.838, 0.2148], ["S", "3a", 0, 0, 0.1398], ["S", "3a", 0, 0, 0.624], ["S", "9b", 0.1531, 0.8469, 0.4657], ["S", "9b", 0.1852, 0.8148, 0.9602]], "relaxed_in": "r²SCAN", "starting_structure": "a calculated one from the Alexandria database"}, "ground_state": {"method": "r²SCAN", "program": "dft", "energy_above_hull_meV_per_atom": 65, "magnetic_order": "antiferromagnetic"}, "notes_on_the_results": {"notes": ["Those differ slightly, which adds to the error of any difference between the runs, and can by itself fail a check.", "The field's first k-mesh was too coarse, so HSE06's response is from a finer one.", "The crystal has no gap in r²SCAN, and a separate run found one of 0.77 eV in HSE06.", "Where the gap without exact exchange is narrow or closed, as it is here, HSE06's electronic permittivity can be far off.", "The remaining notes are on the crystal's structure and ground state.", "The ground state's bands, in r²SCAN, touch or overlap only slightly, and that functional can close a real gap."]}, "run_times": {"this_property": ["HSE06 single point (28 atoms, 18 k-points, spin-polarised): 2.1 min on 16 vCPUs (Intel Xeon).", "HSE06 DFPT permittivity and Born charges with their ground state (28 atoms, 18 k-points, spin-polarised): 63 min on 32 vCPUs (Intel Xeon).", "PBEsol+U single point, 2 runs (28 atoms, 18 k-points, spin-polarised): 39 to 49 s each on 4 vCPUs (Intel Xeon).", "PBEsol+U single point (28 atoms, 150 k-points, spin-polarised): 1.9 min on 16 vCPUs (Intel Xeon).", "PBEsol+U search for the lowest filling of the orbitals (28 atoms, 4 k-points, spin-polarised, light settings): 34 s on 4 vCPUs (Intel Xeon).", "PBEsol+U single point with band energies, 3 runs (28 atoms, 150 k-points, spin-polarised): from 83 s (bands at 10 k-points) to 3.4 min (bands at 125 k-points) on 16 vCPUs (Intel Xeon), summing to 6.5 min.", "HSE06 DFPT permittivity and Born charges with their ground state (28 atoms, 60 k-points, further k-points of its own for the field's response, spin-polarised): 5.3 h on 32 vCPUs (Intel Xeon).", "Together these used 207 vCPU-hours."]}}